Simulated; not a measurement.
{"formula": "CuPtSnS4", "space_group": "Imma", "property": "electric field gradients and quadrupole couplings", "method": {"name": "r²SCAN", "program": "dft", "known_error": "In our tests on 74 crystals, 83 quadrupole couplings of various elements lay typically 10% from the measured ones, and within 25% four times in five, though small ones can be far off."}, "notes": ["The gradients are for atoms at rest. Vzz is the tensor's principal value of largest size. A coupling is the size of eQVzz/h, for the isotope's tabulated quadrupole moment Q (Stone, IAEA, INDC(NDS)-0833, 2021). A site's number counts its element's sites in the structure's order.", "Spin–orbit coupling is left out, which can move the gradients at and beside Pt and Sn. In our tests it moved some heavy elements' by next to nothing, and Bi's in Bi₂Se₃ by over half."], "caution": "Some of these results are doubtful; see the notes after them.", "structure": {"cell": {"a": 7.292, "b": 7.324, "c": 10.054}, "sites": [["Cu", "4e", 0, 0.25, 0.6174], ["Pt", "4a", 0, 0, 0], ["Sn", "4c", 0.25, 0.25, 0.25], ["S", "8h", 0, 0.0012, 0.2397], ["S", "8i", 0.2288, 0.25, 0.9983]], "relaxed_in": "r²SCAN", "starting_structure": "a calculated one from the Alexandria database"}, "values": {"sites": {"Cu": {"Vzz_1e21_V_per_m2": 1.13, "asymmetry": 0.41, "Vzz_axis": "along b", "isotope": "63Cu", "quadrupole_coupling_size_MHz": 6.03, "highest_NQR_line_MHz": 3.1}, "Pt": {"Vzz_1e21_V_per_m2": null}, "Sn": {"Vzz_1e21_V_per_m2": -5.56, "asymmetry": 0.1}, "S1": {"Vzz_1e21_V_per_m2": 4.31, "asymmetry": 0.14, "isotope": "33S", "quadrupole_coupling_size_MHz": 7.24, "highest_NQR_line_MHz": 3.63}, "S2": {"Vzz_1e21_V_per_m2": -2.13, "asymmetry": 0.88, "isotope": "33S", "quadrupole_coupling_size_MHz": 3.57, "highest_NQR_line_MHz": 2.0}}}, "ground_state": {"method": "r²SCAN", "program": "dft", "energy_above_hull_meV_per_atom": 64, "magnetic_order": "none"}, "notes_on_the_results": {"notes": ["In 10²¹ V/m², Vzz comes out as −4.88 (asymmetry 0.76) at Pt. That isn't given as a value, since it's what is left of large parts that cancel, on which our codes have disagreed.", "By Löwdin's projections, Cu's d orbitals hold 9.75 electrons, and dxy + dx²−y² − (dxz + dyz)/2 − dz² is −0.01, with z along the axis of Vzz. These counts move charge from anions to cations, so they compare only between sites with like neighbours, and to about 0.03 electron. A positive imbalance makes Vzz more positive, but uneven p orbitals, which aren't counted, often outweigh it.", "At Sn, S1 and S2, a coarser mesh of k-points may change the gradient by up to a quarter, or by 0.04 × 10²¹ V/m² where it is small.", "Where the asymmetry is near 1, Vzz's sign and axis say little."]}, "run_times": {"this_property": ["r²SCAN single point with electric field gradients, 2 runs (14 atoms): 10 s (7×7×7 k-mesh) and 22 s (9×9×9 k-mesh) on 16 vCPUs (AMD EPYC).", "r²SCAN single point (14 atoms, 7×7×7 k-mesh): 17 s on 16 vCPUs (AMD EPYC).", "Together these used 13 vCPU-minutes."]}}